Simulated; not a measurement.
{"title": "On amorphous HfOF₂, one Hf atom takes 4 C₂H₅ in exchange for the surface's halide", "sort": "ligand exchange", "process": "A model of a step in thermal atomic layer etching. Materials and reagents are varied systematically, so this pair needn't be a known or workable etch.", "surface": "amorphous HfOF₂. The reacting atom is one of the top Hf atoms, chosen for its bonds to F. As prepared it has 6 F as neighbours, of which 1 F is terminal. But the starting surface here is a rebuilt form that a search found, 0.24 eV below the prepared one in r²SCAN+rVV10, in which the Hf atom has moved 2.1 Å and has 6 F and 1 O as neighbours.", "notation": "Each energy is that of its equation's right side less the left, so it's negative where energy is released. What isn't in square brackets is a gas.", "series": [{"series": "On fluorides and fluorinated surfaces, a metal atom takes 4 C₂H₅ in exchange for the surface's halide", "what_changes": "the surface", "here": "amorphous HfOF₂"}, {"series": "On amorphous HfOF₂, one Hf atom takes 4 of an anionic ligand in exchange for the surface's halide", "what_changes": "the ligand", "here": "C₂H₅"}, {"series": "On amorphous HfOF₂, one Hf atom takes one C₂H₅ after another", "what_changes": "their number", "here": 4}, {"series": "On fluorides and fluorinated surfaces, a metal atom takes as many C₂H₅ as its valence", "what_changes": "the surface", "here": "amorphous HfOF₂"}], "method": {"slab": "The slab is the lowest of 16 melts that were quenched within about 25 ps by the learned potential PET-MAD with D3(BJ). Both its sides were relaxed in r²SCAN+rVV10 before its lowest atoms were held. For this record DFT relaxed all but the 36 held atoms of the slab's 104 (Hf₂₆O₂₆F₅₂), in a periodic cell of 11.80 by 11.80 Å at 90° (1.39 nm²) that is 32.5 Å high.", "dft": "Plane-wave PAW DFT in our DFT code, with a cutoff of 570 eV (around which the plane waves fade out), the Γ point alone, Gaussian smearing of 0.02 eV and a dipole correction. Each gas is one molecule in a box, at the same cutoff. Structures were converged on r²SCAN+rVV10's own forces, to 0.03 eV/Å unless a doubt says otherwise, by our optimiser, in which a learned potential only chooses the next point. Each energy is then a single point with a search for lower electronic states, magnetic ones included. The values in HSE06-D3(BJ), rev-vdW-DF2, RPBE and ωB97M-V are such single points on r²SCAN+rVV10's structures, and not those methods' own minima or saddles. RPBE has no dispersion term, so can put a state that dispersion binds, as it does a large adsorbed molecule, far too high.", "search": "Each changed surface was searched with the potential PET-MAD-S 1.6, learned from r²SCAN without spin, with D3(BJ) added, in 432 to 624 relaxations from random starts, short hot dynamics, ligands placed anew and hops of anions. Only forms in which every ligand is whole and bonded to the reacting atom, and no other metal atom has moved by over 1.6 Å, were counted. Those counts include a deeper search, from new starts and with more moves of anions, for the surface with 3 C₂H₅ on its Hf atom and 3 F fewer, the surface with 4 C₂H₅ on its Hf atom and 4 F fewer and the surface without its Hf atom and 4 F. The vacancy was also searched without the limit on moves, which gained 0.1 eV at most. More starts were then made from these states' forms and their relatives' (with other ligands, or more or fewer, on this slab or a like one), and most were first relaxed and ranked with a second learned potential. Such a start led DFT to the given form of [the starting surface], [the surface with 3 C₂H₅ on its Hf atom and 3 F fewer] and [the surface with 4 C₂H₅ on its Hf atom and 4 F fewer]. This record's counts and times leave out that ranking, and the starts that weren't kept. Molecules' shapes and spins were searched with the learned potential OrbMol-v2. DFT relaxed the lowest one or few of each, and its own lowest is given. A lower form may exist."}, "known_errors": ["This sort missed our check against the temperatures at which chlorosilanes and TiCl₄ begin to etch fluoride powders, which tests only an order. Over 17 cases, the energy of an atom's whole removal from one flat face in r²SCAN+rVV10 put 28 of 38 like pairs (74%) in the measured order, where the mark was 75% and chance gives 50%. Those cases rest on seven slabs, and no other ligand or sort of surface was tested.", "A search with twice the effort and another seed led DFT to a form of one of the changed surfaces over 0.1 eV lower in 11 of 46 repeated cases (by up to 1.33 eV). Those repeats were made without any deeper search. On halides, slabs with 1.5 to 2.1 times the atoms changed 12 cases' energies by 0.076 eV on average (2.1% of their mean size), and by at most 0.22. VASP, on the same structures and where it found the same total moments, changed 26 cases' energies by 0.035 eV on average (1.3% of their mean size), and by at most 0.18. A finer k-mesh changed 24 cases' energies by 0.007 eV on average (0.2% of their mean size), and by at most 0.08.", "With two or more ligands on the atom, one search alone can miss a far lower form. ", "Molecules and crystals passed our check of the changes between like cases, against measured or tabulated enthalpies, which include the vibrations that these energies lack. r²SCAN+rVV10's mean errors, with their shares of the enthalpies' mean size, were 0.17 eV (5%) for 19 sublimations of halides, 0.10 eV (9%) for 13 gaseous dimers and adducts, 0.31 eV (33%) for 9 gas reactions that each exchange two to four F for Cl (half of it from InF₃ alone) and 0.33 eV (35%) for 4 reactions that form gaseous acetylacetonates. In the first two groups its values mostly lie above the enthalpies. On r²SCAN+rVV10's structures the four shares were 4, 8, 50 and 52% in HSE06-D3(BJ); 11, 10, 39 and 46% in rev-vdW-DF2; 43, 42, 41 and 53% in RPBE; 4, 5, 35 and 24% in ωB97M-V.", "Energies are electronic ones, extrapolated to no smearing, with no zero-point, thermal or entropy terms and no spin–orbit coupling. They hold for this slab and coverage, and the slab's size wasn't varied for this case.", "These are differences between minima. No barrier was calculated, nor any decomposition of the ligands, and each gas is the one written molecule, though some would condense or form larger ones."], "doubts": ["An amorphous surface has many unlike sites, and this is one site of one small model."], "values": [{"quantity": "energy to take up the last ligand from its acid", "definition": "[the surface with 3 C₂H₅ on its Hf atom and 3 F fewer] + C₂H₆ → [the surface with 4 C₂H₅ on its Hf atom and 4 F fewer] + HF", "eV": {"r²SCAN+rVV10": 3.2, "HSE06-D3(BJ)": 2.96, "rev-vdW-DF2": 3.07, "RPBE": 3.56, "ωB97M-V": 3.12}, "agreement": "The 4 methods with dispersion agree on the sign, and span 0.24 eV, or 8% of r²SCAN+rVV10's value. RPBE, without dispersion, has the same sign as r²SCAN+rVV10."}, {"quantity": "energy for the atom to leave with its ligands", "definition": "[the surface with 4 C₂H₅ on its Hf atom and 4 F fewer] → [the surface without its Hf atom and 4 F] + Hf(C₂H₅)₄", "eV": {"r²SCAN+rVV10": 2.63, "HSE06-D3(BJ)": 2.36, "rev-vdW-DF2": 1.81, "RPBE": -1.61, "ωB97M-V": 2.74}, "agreement": "The 4 methods with dispersion agree on the sign, and span 0.93 eV, or 35% of r²SCAN+rVV10's value. RPBE, without dispersion, has the opposite sign to r²SCAN+rVV10."}, {"quantity": "energy for the atom to leave as its plain halide", "definition": "[the starting surface] → [the surface without its Hf atom and 4 F] + HfF₄", "eV": {"r²SCAN+rVV10": 3.19, "HSE06-D3(BJ)": 2.64, "rev-vdW-DF2": 2.25, "ωB97M-V": 3.29}}, {"quantity": "energy of the whole removal from this site", "definition": "[the starting surface] + 4 C₂H₆ → [the surface without its Hf atom and 4 F] + Hf(C₂H₅)₄ + 4 HF", "eV": {"r²SCAN+rVV10": 13.34, "HSE06-D3(BJ)": 12.33, "rev-vdW-DF2": 12.14, "RPBE": 10.36, "ωB97M-V": 13.23}, "agreement": "The 4 methods with dispersion agree on the sign, and span 1.20 eV, or 9% of r²SCAN+rVV10's value. RPBE, without dispersion, has the same sign as r²SCAN+rVV10."}, {"quantity": "energy to take up the last ligand from another reagent", "definition": "[the surface with 3 C₂H₅ on its Hf atom and 3 F fewer] + Zn(C₂H₅)₂ → [the surface with 4 C₂H₅ on its Hf atom and 4 F fewer] + ZnF(C₂H₅)", "eV": {"r²SCAN+rVV10": 1.88, "HSE06-D3(BJ)": 1.75, "rev-vdW-DF2": 1.8, "ωB97M-V": 1.86}}, {"quantity": "energy of the whole removal from this site by that reagent", "definition": "[the starting surface] + 4 Zn(C₂H₅)₂ → [the surface without its Hf atom and 4 F] + Hf(C₂H₅)₄ + 4 ZnF(C₂H₅)", "eV": {"r²SCAN+rVV10": 8.07, "HSE06-D3(BJ)": 7.46, "rev-vdW-DF2": 7.07, "ωB97M-V": 8.18}}], "notes": ["In the search for the surface with 3 C₂H₅ on its Hf atom and 3 F fewer, the learned potential met a form 0.87 eV below the given one, in which a ligand broke up or bonded to another atom than a metal's, and which DFT didn't calculate. That potential is unreliable where electrons pass to such a metal: it put a hydride on ZrF₄ 2.2 eV lower with its H moved to an F, which in r²SCAN+rVV10 is 2.7 eV higher.", "With 3 C₂H₅, a form with a ligand on a neighbouring atom may lie lower.", "With 3 C₂H₅, 1 of the surface's own F has gone to a new site, and that state's energy includes this, on which the methods can differ much.", "In the search for the surface with 4 C₂H₅ on its Hf atom and 4 F fewer, the learned potential met a form 1.01 eV below the given one, in which a ligand broke up or bonded to another atom than a metal's, and which DFT didn't calculate. That potential is unreliable where electrons pass to such a metal: it put a hydride on ZrF₄ 2.2 eV lower with its H moved to an F, which in r²SCAN+rVV10 is 2.7 eV higher.", "With 4 C₂H₅, 1 of the surface's own F has gone to a new site, and that state's energy includes this, on which the methods can differ much."], "states": {"about": "All of these are r²SCAN+rVV10's, unless a key names another method. An atom's number is its place in the cell, and a bonded neighbour is any atom within about 1.3 times the sum of the covalent radii. A slab's gap and edges are those of the whole thin slab at its k-points, surface states and underside included, so they aren't the material's own. Where a molecule has no bound empty level, its LUMO is a state of its box. The dipole is the whole cell's, and is positive where its positive end is on top. Numbers differ from state to state. Positions are those of the reacting atom, its ligands and their bonded neighbours, or of the atoms around a vacancy, with the vacuum along +z.", "each": [{"state": "the starting surface", "formula": "Hf₂₆O₂₆F₅₂", "other_starts_relaxed_by_dft_lie_higher_by_eV": [0.24], "bonded_neighbours_Å": {"Hf59": "F48 1.88, F13 2.02, F25 2.12, F28 2.12, F46 2.13, F42 2.18, O89 2.20"}, "bonds_that_tie_it_to_the_surface_Å": {"Hf59": [2.02, 2.12, 2.12, 2.13, 2.18, 2.2]}, "bader_charges_e": {"Hf59": 2.86}, "gap_eV": {"r²SCAN+rVV10": 4.99, "HSE06-D3(BJ)": 6.2}, "band_edges_from_the_vacuum_eV": {"r²SCAN+rVV10": {"highest_filled": -8.75, "lowest_empty": -3.75}, "HSE06-D3(BJ)": {"highest_filled": -9.54, "lowest_empty": -3.34}}, "dipole_e_Å": -0.16, "positions_Å": "F13 4.50 -0.51 15.27; F25 7.27 -3.07 15.65; F28 6.74 0.88 15.06; F42 4.94 -2.58 16.37; F46 8.11 -1.32 14.35; F48 6.92 -0.79 17.37; Hf59 6.40 -1.14 15.60; O89 5.67 -2.30 13.86"}, {"state": "the surface with 3 C₂H₅ on its Hf atom and 3 F fewer", "formula": "Hf₂₆C₆H₁₅O₂₆F₄₉", "other_starts_relaxed_by_dft_lie_higher_by_eV": [0.25, 0.25, 0.4, 0.67, 0.67, 0.68, 0.69], "bonded_neighbours_Å": {"Hf56": "F13 2.03, F27 2.09, H120 2.12, H108 2.24, O86 2.20, C109 2.24, C116 2.41, C102 2.46, C117 2.58, C103 2.68"}, "bonds_that_tie_it_to_the_surface_Å": {"Hf56": [2.03, 2.09, 2.2]}, "ligands'_bonds_to_metal_atoms_Å": ["C₂H₅: C102–Hf50 2.40, C102–Hf56 2.46, C103–Hf56 2.68", "C₂H₅: C109–Hf56 2.24", "C₂H₅: C116–Hf53 2.38, C116–Hf56 2.41, C117–Hf56 2.58, H120–Hf56 2.12"], "rise_from_its_starting_place_Å": 0.1, "bader_charges_e": {"Hf56": 2.48, "C102": -0.52, "C109": -0.45, "C116": -0.63, "sum over the ligands": -1.49}, "gap_eV": {"r²SCAN+rVV10": 3.64, "HSE06-D3(BJ)": 4.65}, "dipole_e_Å": 0.5}, {"state": "the surface with 4 C₂H₅ on its Hf atom and 4 F fewer", "formula": "Hf₂₆C₈H₂₀O₂₆F₄₈", "other_starts_relaxed_by_dft_lie_higher_by_eV": [0.11, 0.11, 0.2, 0.61, 0.68, 0.77, 0.81], "bonds_that_tie_it_to_the_surface_Å": {"Hf55": [2.03, 2.17]}, "ligands'_bonds_to_metal_atoms_Å": ["C₂H₅: C101–Hf49 2.45, C101–Hf55 2.38, C102–Hf55 2.64, H107–Hf55 2.18", "C₂H₅: C108–Hf55 2.27", "C₂H₅: C115–Hf52 2.41, C115–Hf55 2.41, C116–Hf55 2.59, H121–Hf55 2.09", "C₂H₅: C122–Hf55 2.64, C122–Hf62 2.32"], "rise_from_its_starting_place_Å": 0.34, "bader_charges_e": {"Hf55": 2.4, "C101": -0.52, "C108": -0.44, "C115": -0.62, "C122": -0.44, "sum over the ligands": -1.99}, "gap_eV": {"r²SCAN+rVV10": 3.42, "HSE06-D3(BJ)": 4.38}, "band_edges_from_the_vacuum_eV": {"r²SCAN+rVV10": {"highest_filled": -6.27, "lowest_empty": -2.84}, "HSE06-D3(BJ)": {"highest_filled": -6.87, "lowest_empty": -2.49}}, "dipole_e_Å": 0.6, "positions_Å": "F13 4.45 -0.67 15.30; Hf49 3.66 -2.61 14.75; Hf52 7.58 -3.24 13.53; Hf55 6.25 -1.36 15.94; Hf62 6.37 2.08 13.30; O85 5.77 -2.47 14.13; C101 4.93 -3.15 16.78; C102 6.30 -3.78 17.00; H103 4.28 -4.01 16.49; H104 4.50 -2.78 17.70; H105 6.46 -4.67 16.38; H106 6.49 -4.04 18.04; H107 7.19 -3.14 16.75; C108 5.82 -0.69 18.07; C109 4.41 -0.13 18.28; H110 6.54 0.10 18.34; H111 6.02 -1.48 18.80; H112 3.63 -0.86 18.09; H113 4.21 0.72 17.62; H114 4.27 0.23 19.31; C115 8.51 -1.76 15.19; C116 8.75 -1.20 16.60; H117 8.84 -1.04 14.42; H118 9.16 -2.64 15.12; H119 9.35 -0.29 16.59; H120 9.25 -1.93 17.23; H121 7.86 -0.90 17.20; C122 6.84 1.15 15.37; C123 7.68 1.95 16.35; H124 5.83 0.94 15.75; H125 7.38 0.28 14.98; H126 7.76 1.50 17.35; H127 7.25 2.95 16.49; H128 8.69 2.10 15.98"}, {"state": "C₂H₆", "formula": "C₂H₆", "bonded_neighbours_Å": {"H1": "C2 1.09"}, "bader_charges_e": {"H1": -0.02, "C2": 0.06}}, {"state": "HF", "formula": "HF", "bonded_neighbours_Å": {"H1": "F2 0.92"}, "bader_charges_e": {"H1": 0.72, "F2": -0.72}}, {"state": "the surface without its Hf atom and 4 F", "formula": "Hf₂₅O₂₆F₄₈", "other_starts_relaxed_by_dft_lie_higher_by_eV": [0.02, 0.18, 0.25, 0.31], "bonded_neighbours_Å": {"O84": "Hf52 2.00, Hf49 2.10, Hf50 2.25", "F23": "Hf49 1.91", "Hf52": "F45 1.90, F11 2.25, O84 2.00, O91 2.01, O81 2.18, O86 2.30", "F26": "Hf61 1.88", "Hf49": "F23 1.91, F5 2.12, O99 2.01, O85 2.07, O84 2.10, O98 2.19", "Hf61": "F26 1.88, F47 2.04, F34 2.06, F6 2.07, F33 2.09, F9 2.13, F17 2.20", "F44": "Hf70 1.89", "Hf54": "O81 2.01, O96 2.01, O99 2.02, O94 2.08, F24 2.04, F36 2.16"}, "gap_eV": {"r²SCAN+rVV10": 5.14, "HSE06-D3(BJ)": 6.32}, "dipole_e_Å": -0.27, "positions_Å": "F23 4.69 -2.60 16.43; F26 7.35 1.70 15.04; F44 -0.54 -2.48 16.90; Hf49 3.75 -2.59 14.77; Hf52 7.45 -3.10 13.52; Hf54 4.78 -5.40 12.50; Hf61 6.44 1.83 13.40; O84 5.61 -2.37 13.82"}, {"state": "Hf(C₂H₅)₄", "formula": "HfC₈H₂₀", "bonded_neighbours_Å": {"Hf1": "C2 2.20, C16 2.20, C9 2.20, C23 2.20"}, "bader_charges_e": {"Hf1": 2.21, "C2": -0.47, "C9": -0.46, "C16": -0.47, "C23": -0.46}, "homo_lumo_gap_eV": {"r²SCAN+rVV10": 4.54, "HSE06-D3(BJ)": 5.45}, "positions_Å": "Hf1 8.77 9.56 8.52; C2 7.41 8.46 7.19; C3 7.08 7.02 7.62; H4 6.49 9.05 7.12; H5 7.85 8.46 6.18; H6 6.63 6.99 8.62; H7 6.38 6.53 6.95; H8 7.97 6.39 7.67; C9 9.99 8.08 9.60; C10 10.92 7.49 8.52; H11 9.34 7.30 10.01; H12 10.58 8.47 10.44; H13 11.67 8.21 8.19; H14 10.37 7.18 7.63; H15 11.46 6.60 8.87; C16 7.58 10.82 9.86; C17 7.37 12.27 9.39; H18 8.05 10.80 10.85; H19 6.60 10.33 9.99; H20 6.89 12.31 8.40; H21 8.32 12.80 9.30; H22 6.74 12.85 10.07; C23 10.14 10.88 7.40; C24 11.13 11.39 8.46; H25 9.58 11.72 6.98; H26 10.67 10.40 6.57; H27 10.62 11.81 9.34; H28 11.79 12.18 8.09; H29 11.78 10.59 8.83"}, {"state": "HfF₄", "formula": "HfF₄", "bonded_neighbours_Å": {"Hf1": "F5 1.89, F2 1.89, F4 1.89, F3 1.89"}, "bader_charges_e": {"Hf1": 2.78, "F5": -0.69}}, {"state": "Zn(C₂H₅)₂", "formula": "ZnC₄H₁₀", "bonded_neighbours_Å": {"Zn1": "C2 1.93, C9 1.93"}, "bader_charges_e": {"Zn1": 0.78, "C9": -0.31}}, {"state": "ZnF(C₂H₅)", "formula": "ZnC₂H₅F", "bonded_neighbours_Å": {"Zn1": "F2 1.74, C3 1.90"}, "bader_charges_e": {"Zn1": 0.99, "F2": -0.72, "C3": -0.27}}]}, "run_times": ["r²SCAN+rVV10 relaxation in our DFT code, with the learned potential PET-MAD choosing the steps, 30 runs (99 to 128 atoms): 48 to 715 s each on 16 vCPUs (AMD EPYC, AMD EPYC 9755, Intel Xeon, Intel Xeon 6975P-C).", "r²SCAN+rVV10 single point in our DFT code, with a search for lower electronic states, 30 runs (99 to 128 atoms): 113 to 499 s each on 16 vCPUs (AMD EPYC, AMD EPYC 9755, Intel Xeon, Intel Xeon 6975P-C).", "search for low forms with the learned potential PET-MAD and D3(BJ), 11 runs (99 to 128 atoms): 1,269 to 4,129 s each on 16 vCPUs (AMD EPYC, Intel Xeon).", "search for low forms with the learned potential PET-MAD and D3(BJ) (104 atoms): 1,740 s on 32 vCPUs (AMD EPYC).", "rev-vdW-DF2 single point in our DFT code, with a search for lower electronic states, 5 runs (99 to 128 atoms): 53 to 191 s each on 16 vCPUs (AMD EPYC, AMD EPYC 9755).", "RPBE single point in our DFT code, with a search for lower electronic states, 5 runs (99 to 128 atoms): 50 to 140 s each on 16 vCPUs (AMD EPYC, AMD EPYC 9755, Intel Xeon).", "HSE06-D3(BJ) single point in our DFT code, with a search for lower electronic states, 3 runs (104 to 128 atoms): 24 to 29 s each on one H100.", "ωB97M-V single point in our DFT code, with a search for lower electronic states, 3 runs (104 to 128 atoms): 55 to 92 s each on one H100.", "search for a molecule's low forms with the learned potential OrbMol-v2, 6 runs (2 to 29 atoms): 11 to 86 s each on 8 vCPUs (AMD EPYC, Intel Xeon).", "r²SCAN+rVV10 relaxation of a molecule in our DFT code, with the learned potential OrbMol-v2 choosing the steps, 6 runs (2 to 29 atoms): 12 to 72 s each on 16 vCPUs (AMD EPYC).", "r²SCAN+rVV10 single point of a molecule in our DFT code, with a search for lower electronic states, 5 runs (2 to 15 atoms): 32 to 57 s each on 8 vCPUs (AMD EPYC).", "rev-vdW-DF2 single point of a molecule in our DFT code, with a search for lower electronic states, 5 runs (2 to 15 atoms): 18 to 36 s each on 8 vCPUs (AMD EPYC).", "RPBE single point of a molecule in our DFT code, with a search for lower electronic states, 5 runs (2 to 15 atoms): 9 to 18 s each on 8 vCPUs (AMD EPYC).", "HSE06-D3(BJ) single point of a molecule in our DFT code, with a search for lower electronic states, 2 runs (2 to 8 atoms): 19 to 24 s each on 8 vCPUs (AMD EPYC).", "ωB97M-V single point of a molecule in our DFT code, with a search for lower electronic states, 2 runs (2 to 8 atoms): 65 to 66 s each on 8 vCPUs (AMD EPYC).", "HSE06-D3(BJ) single point in our DFT code, with a search for lower electronic states, 2 runs (99 atoms): 599 to 848 s each on 16 vCPUs (AMD EPYC, Intel Xeon).", "ωB97M-V single point in our DFT code, with a search for lower electronic states, 2 runs (99 atoms): 1,665 to 1,842 s each on 16 vCPUs (AMD EPYC).", "r²SCAN+rVV10 single point of a molecule in our DFT code, with a search for lower electronic states (29 atoms): 72 s on 16 vCPUs (AMD EPYC).", "rev-vdW-DF2 single point of a molecule in our DFT code, with a search for lower electronic states (29 atoms): 36 s on 16 vCPUs (AMD EPYC).", "RPBE single point of a molecule in our DFT code, with a search for lower electronic states (29 atoms): 25 s on 16 vCPUs (AMD EPYC).", "HSE06-D3(BJ) single point of a molecule in our DFT code, with a search for lower electronic states, 4 runs (5 to 29 atoms): 9 to 13 s each on one H200.", "ωB97M-V single point of a molecule in our DFT code, with a search for lower electronic states, 3 runs (9 to 29 atoms): 15 to 26 s each on one H200.", "ωB97M-V single point of a molecule in our DFT code, with a search for lower electronic states (5 atoms): 17 s on one H100."]}